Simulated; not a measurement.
{"formula": "La4Rh7Bi6", "space_group": "Im-3m", "property": "electron–phonon coupling and superconductivity", "method": {"name": "Harmonic phonons and their coupling to the electrons by linear response in r²SCAN, without spin–orbit coupling, and then the isotropic Eliashberg equations, with an assumed μ* of 0.13, the conventional value (arXiv:cond-mat/9604124), which we take at the phonons' root mean square energy", "program": "dft", "known_error": "In our tests on 39 superconductors it gave 0.3 to 5.5 times the measured transition temperature, and typically 1.3 times, on 20 its λ was typically 1.5 times the value inferred from experiment, and a few metals that hardly superconduct, or don't, got transitions of up to 12 K."}, "notes": ["The mesh of phonons stands for a supercell 16 Å wide. The electrons' smearing of 0.4 eV, with which the phonons were calculated, can hide a weak charge-density wave. For the sums over the Fermi surface, the phonons and their coupling were interpolated onto a much denser mesh.", "Spin–orbit coupling is left out, which may matter with Bi.", "Our own script gets the gap at 0 K, which is Δ and not 2Δ, from the isotropic transition by Mitrović's fit, the coherence length from that gap, and the penetration depth from λ and the plasma energy, as means over directions for a crystal without defects."], "structure": {"cell": {"a": 9.157}, "sites": [["La", "8c", 0.25, 0.25, 0.25], ["Rh", "2a", 0, 0, 0], ["Rh", "12d", 0.25, 0, 0.5], ["Bi", "12e", 0.3199, 0, 0]], "relaxed_in": "r²SCAN", "starting_structure": "a calculated one from the Alexandria database"}, "values": {"electron_phonon_coupling_lambda": 0.53, "lambda_by_the_element_that_moves": {"La": 0.1, "Rh": 0.23, "Bi": 0.19}, "three_lowest_branches_share_of_lambda_percent": 10, "most_strongly_coupled_share_of_the_zone_that_gives_half_of_lambda_percent": 48, "superconducting_temperature_K": 0.9, "superconducting_temperature_at_other_mu_star_K": {"0.10": 1.5, "0.16": 0.49}, "superconducting_temperature_anisotropic_K": 1.0, "superconducting_temperature_by_mcmillans_formula_K": 1.0, "superconducting_temperature_by_allen_and_dynes_formula_K": 1.0, "superconducting_gap_meV": 0.14, "gap_spread_percent": 49, "london_penetration_depth_nm": 98, "coherence_length_nm": 310, "sommerfeld_coefficient_with_phonon_enhancement_mJ_per_K2_per_mol_of_formula_units": 35, "states_of_both_spins_at_fermi_level_per_eV_per_atom": 0.57, "plasma_energy_eV": 2.5, "root_mean_square_fermi_speed_1e6_m_per_s": 0.31, "coupling_weighted_logarithmic_mean_phonon_energy_meV": 9.1, "coupling_weighted_root_mean_square_phonon_energy_meV": 11, "lambda_times_mean_square_phonon_energy_meV2": 60, "phonon_energy_below_which_half_of_lambda_lies_meV": 8.5, "highest_phonon_energy_meV": 21}, "ground_state": {"method": "r²SCAN", "program": "dft", "energy_above_hull_meV_per_atom": 16, "magnetic_order": "none"}, "notes_on_the_results": {"notes": ["The anisotropic transition temperature is from equations that let the gap vary over the Fermi surface, and follow the density of states away from the Fermi level. At a quarter of that temperature, the middle 90% of the states at the Fermi level have gaps of 0.11 to 0.18 meV, a spread of 49% of their mean.", "With an eighth of the points on the mesh for the Fermi surface, λ comes out within 1%, and the transition within 0.1 K. The full mesh's density of states is within 3% of the converged one. The phonons' own mesh wasn't refined."]}, "run_times": {"this_property": ["r²SCAN single point, 2 runs (17 atoms): 14 s (3×3×3 k-mesh) and 25 s (7×7×7 k-mesh) on 4 vCPUs (Intel Xeon).", "r²SCAN relaxation (17 atoms, 5×5×5 k-mesh, 2 steps): 5 s on 16 vCPUs (Intel Xeon).", "r²SCAN DFPT electron–phonon coupling with its ground state, Boltzmann resistivity and Eliashberg equations (17 atoms, 4×4×4 k-mesh, 2×2×2 q-mesh, 12×12×12 fine k- and q-mesh): 16 min on 60 vCPUs (Intel Xeon).", "Together these used 16 vCPU-hours."]}}